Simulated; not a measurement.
{"formula": "Sr3WN4", "space_group": "Pmn2_1", "property": "piezoelectric response", "method": {"name": "r²SCAN, from the Berry phases and stresses of strained cells, the Born charges and the vibrations at Γ, at 0 K", "program": "dft", "known_error": "In our tests of r²SCAN on three crystals like wurtzite, d₃₃ was 2 to 20% from the measured one, and a soft crystal's coefficients, or those whose electrons' and atoms' parts largely cancel, can be much further off."}, "notes": ["The coefficients are the independent ones of one domain, in Voigt's notation, with x along a and y in the plane of a and b. e is for a held strain, and d for a free crystal. Both change sign in the inverted crystal.", "The values leave out spin–orbit coupling.", "The remaining notes are on the crystal's structure and ground state.", "The gap in r²SCAN is typically 20 to 30% too narrow, by our tests."], "caution": "The crystal's structure or ground state is in some doubt; see the notes after the results.", "values": {"largest_longitudinal_e_C_per_m2": 1.26, "largest_longitudinal_d_pC_per_N": 42.7, "largest_shear_d_pC_per_N": 48.2, "size_of_hydrostatic_d_pC_per_N": 9.9, "largest_longitudinal_g_mV_m_per_N": 244, "largest_thickness_coupling_k2_percent": 16.3, "largest_shear_thickness_coupling_k2_percent": 30.4, "largest_clamped_film_e31f_C_per_m2": 1.55, "largest_harvesting_figure_GPa": 19.5, "e_C_per_m2": {"e15": 0.27, "e24": 0.24, "e31": 0.51, "e32": 0.54, "e33": -1.26}, "d_pC_per_N": {"d15": 6.4, "d24": 6.2, "d31": 18.2, "d32": 14.5, "d33": -42.7}, "elastic_constants_GPa": {"C11": 113, "C12": 83.4, "C13": 64.5, "C22": 118, "C23": 62.9, "C33": 78.5, "C44": 38.7, "C55": 41.5, "C66": 3.9}}, "structure": {"cell": {"a": 7.922, "b": 6.885, "c": 5.69}, "sites": [["Sr", "2a", 0, 0.1437, 0], ["Sr", "4b", 0.2433, 0.3255, 0.4989], ["W", "2a", 0, 0.821, 0.4662], ["N", "2a", 0, 0.0878, 0.5459], ["N", "2a", 0, 0.8161, 0.142], ["N", "4b", 0.2023, 0.692, 0.5525]], "relaxed_in": "r²SCAN", "starting_structure": "a calculated one from the Open Quantum Materials Database"}, "ground_state": {"method": "r²SCAN", "program": "dft", "energy_above_hull_meV_per_atom": 49, "magnetic_order": "none"}, "notes_on_the_results": {"notes": ["The longitudinal e is largest in size along c, at −1.26 C/m². Of that, +0.59 comes from the electrons with the atoms held, and −1.85 from the atoms' shifts.", "A plate's most nearly longitudinal thickness vibration has a coupling k² of up to 16.3%, with the plate's normal along c. Along it, the static permittivity with the cell held is 11.7, and the stiffness against stretching is 78 GPa. A shear thickness vibration's k² is up to 30.4%, with the normal along (x, y, z) = (0.42, 0.42, 0.81). Its motion is along (x, y, z) = (−0.54, −0.50, 0.68), with an e of 0.77 C/m² in size and a stiffness at zero field of 14.2 GPa. The static permittivity along that normal is 10.9.", "In a film that its substrate holds in the plane, the transverse coefficient e₃₁,f, which is the charge on its faces for a stretch in the plane, is up to 1.55 C/m² in size, with the film's normal along c. With that normal, e₃₁,f is +1.55 C/m² for any stretch in the plane. Of the +1.55, −0.79 comes from the electrons with the atoms held, and +2.34 from the atoms' shifts. The harvesting figure e₃₁,f²/ε is up to 19.5 GPa, with the normal along c, where the film's relative permittivity is 14.0.", "In size, the largest longitudinal d is 42.7 pC/N, along c. The largest voltage coefficient g of a plate with electrodes on its faces, which is d over the free crystal's permittivity, both along its normal, is 244 mV m/N, along c. The largest shear coefficient of any cut is 48.2 pC/N in size, with the field along (x, y, z) = (0.56, 0.00, 0.83), and the shear in a plane that contains the field. The hydrostatic coefficient, which is the polarisation that an equal pressure on all sides gives, is 9.9 pC/N in size. For a field along the polar axis, in whichever sense gives the larger result, the least of the three principal strain coefficients is −18.2 pC/N.", "The remaining notes are on the crystal's structure and ground state.", "The crystal lies 49 meV per atom above another structure of this formula, one built by analogy with a form of Sr₃MoN₄, in space group C2/c."]}, "run_times": {"this_property": ["r²SCAN DFPT Γ-point phonons, permittivity and Born charges with their ground state (16 atoms, 48 k-points, further k-points of its own for the field's response): 57 s on 16 vCPUs (AMD EPYC).", "r²SCAN single point with Berry-phase polarisation, 7 runs (16 atoms, 80 k-points): 25 to 34 s each on 4 vCPUs (AMD EPYC), summing to 3.5 min.", "Together these used 29 vCPU-minutes."]}}